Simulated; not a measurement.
{"formula": "NaLiSn2Br6", "space_group": "R3", "property": "refractive index and optical absorption", "method": {"name": "r²SCAN+rVV10 by independent particles, moved to HSE06's gap, without excitons, local fields, phonons or spin–orbit coupling", "program": "dft", "known_error": "In our tests on 54 crystals with direct gaps over 1.2 eV, it missed the refractive index measured below the gap by 3% on average, while Abbe numbers were about a quarter too high, and absorption near the edge was often only half the measured."}, "notes": ["The onsets share the error of HSE06's gap. In our tests on 31 oxides and halides of Zn, Cd, Ga, In, Ge, Sn or Sb, HSE06's gap was nearly always narrower than the measured one, by 0.55 eV on average.", "If this is a halide perovskite, its gap with the coupling is far too narrow: in our tests by 0.5 eV with germanium, and in static cubic cells by 1.1 to 2.1 with tin and 1.5 with lead.", "The remaining notes are on the crystal's structure and ground state.", "The gap of a halide in r²SCAN+rVV10 is typically 25 to 35% too narrow, by our tests.", "With spin–orbit coupling a gap in r²SCAN+rVV10 is usually too narrow, so it needn't be nearer the real one than the gap without."], "caution": "Some of these results are doubtful; see the notes after them.", "values": {"refractive_index_at_long_wavelengths": 2.1, "electronic_permittivity": 4.41, "refractive_index_at_589_nm": 2.22, "refractive_index_at_589_nm_by_polarisation": {"across c": 2.23, "along c": 2.2}, "birefringence_at_long_wavelengths": 0.019, "birefringence_at_589_nm": 0.027, "abbe_number": 12, "onset_of_direct_absorption_at_1_per_μm_eV": 3.47, "onset_above_band_gap_eV": 0.1, "onset_of_direct_absorption_at_10_per_μm_eV": 3.72, "direct_absorption_at_589_nm_per_μm": 0, "efficiency_of_an_ideal_solar_cell_0.5_μm_thick_by_direct_absorption_percent": 1.3}, "structure": {"cell": {"a": 7.388, "c": 19.436}, "sites": [["Na", "3a", 0, 0, 0], ["Li", "3a", 0, 0, 0.4994], ["Sn", "3a", 0, 0, 0.3104], ["Sn", "3a", 0, 0, 0.811], ["Br", "9b", 0.0576, 0.3407, 0.5678], ["Br", "9b", 0.0619, 0.7007, 0.0715]], "relaxed_in": "r²SCAN+rVV10", "starting_structure": "a calculated one from the Alexandria database"}, "ground_state": {"method": "r²SCAN+rVV10", "program": "dft", "energy_above_hull_meV_per_atom": 33, "magnetic_order": "none"}, "notes_on_the_results": {"notes": ["Every transition is moved up by 0.43 eV, which makes the least direct gap 3.47 eV, as in HSE06. The band gap in HSE06 is 3.36 eV, and without phonons nothing is absorbed between the two.", "The transition across r²SCAN+rVV10's least direct gap, at Γ, is allowed: its Kane energy 2|p|²/m is 2.29 eV, as a mean over polarisations (3.4 across c and 0.00 along c). That is summed over the 2 transitions within about 0.03 eV of the lowest.", "Some polarisation reaches 1 per μm at 3.47 eV, and at 3.57 eV all of them do, a spread of 0.10 eV. By axis, it is first reached at 3.47 eV across c and 3.57 eV along c.", "Up to 10 eV, the mean ε₂, smoothed by 0.1 eV, has peaks of 5.7 at 4.2 eV and 7.6 at 5.6 eV.", "Spin–orbit coupling, which is left out, narrows the least direct gap by 0.26 eV, and may move the onsets by as much."]}, "run_times": {"this_property": ["HSE06 single point with band energies (10 atoms, 3×3×3 k-mesh, bands at 2 k-points): 44 s on 16 vCPUs (Intel Xeon).", "r²SCAN+rVV10 single point with independent-particle optics (10 atoms, 4×4×4 k-mesh, 95 bands, k·p interpolation between the k-points): 1.9 min on 4 vCPUs (Intel Xeon).", "r²SCAN+rVV10 single point with independent-particle optics (10 atoms, 4×4×4 k-mesh, 1 k-point for the optics, 23 empty bands): 41 s on 4 vCPUs (Intel Xeon).", "Together these used 22 vCPU-minutes."]}}